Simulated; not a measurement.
{"formula": "ZnGaAsS", "space_group": "R3m", "property": "band gap", "method": {"name": "HSE06, without phonons or spin–orbit coupling, but for the values that name the coupling", "program": "dft", "known_error": "In our tests on 150 semiconductors to which it gave 1 to 4 eV, HSE06 missed the measured gap by 0.3 eV on average, and was up to about 1 eV too narrow in ionic ones."}, "notes": ["In our tests on 16 gaps under 4 eV, HSE06 with the coupling was 0.2 eV narrower than measured on average, and it can be 1 eV narrower in an ionic crystal."], "values": {"band_gap_eV": 1.92, "gap_type": "direct", "valence_top_at": "Γ", "conduction_bottom_at": "Γ", "least_direct_gap_eV": 1.92, "band_gap_with_spin_orbit_eV": 1.82}, "structure": {"cell": {"a": 3.922, "c": 19.158}, "sites": [["Zn", "3a", 0, 0, 0], ["Ga", "3a", 0, 0, 0.4974], ["As", "3a", 0, 0, 0.8732], ["S", "3a", 0, 0, 0.3748]], "relaxed_in": "r²SCAN", "starting_structure": "a calculated one, made by putting other elements into a structure from the Materials Project or the Crystallography Open Database and relaxing it with the learned potential PET-OMat"}, "ground_state": {"method": "r²SCAN", "program": "dft", "energy_above_hull_meV_per_atom": 40, "band_gap_eV": 1.49, "magnetic_order": "none"}, "notes_on_the_results": {"notes": ["The gap with spin–orbit coupling is HSE06's, less the 0.10 eV that the coupling takes from the gap in r²SCAN on this structure."]}, "run_times": {"this_property": ["HSE06 single point with band energies (4 atoms, 196 k-points, bands at 1 k-point): 15 s on 16 vCPUs (AMD EPYC).", "r²SCAN+SOC single point with band energies (4 atoms, 108 k-points, with a search for the band edges): 22 s on 4 vCPUs (AMD EPYC).", "Together these used 5.5 vCPU-minutes.", "Of these, the runs added for a study of the band edges with spin–orbit coupling used 88 vCPU-seconds."]}}